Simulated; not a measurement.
{"formula": "La8Cu2In", "space_group": "C2/m", "property": "relaxed structure and formation energy", "method": {"name": "r²SCAN", "program": "dft", "known_error": "On alloys and other crystals with few anions or none in our tests, it missed measured formation enthalpies by 0.05 eV per atom and volumes by 1.5% on average. Its competing phases and elements may have used any of our builds. Put on one zero, their energies agreed within 0.13 meV per atom in nine of ten, but about one magnetic run in fifty ended in another state."}, "notes": ["The hull is built from a list of measured and predicted phases of these elements, in the same method. Most of those were relaxed by a learned potential and then loosely by DFT, which in a few left the potential's cell as it was.", "In our tests the cohesive energies of 22 transition metals missed by 0.4 eV per atom on average, and a compound carries its elements' errors in proportion.", "The states at the Fermi level are averaged over about 0.1 eV.", "A label such as La1 counts that element's sites, in the structure's order.", "The formation energy is relative to double hcp La, fcc Cu and tetragonal In.", "Our list of phases has no other structure of this formula, so none was compared."], "structure": {"cell": {"a": 18.353, "b": 5.095, "c": 8.02, "beta": 114.72}, "sites": [["La", "4i", 0.0898, 0, 0.4684], ["La", "4i", 0.1828, 0, 0.9908], ["La", "4i", 0.3142, 0, 0.6952], ["La", "4i", 0.4589, 0, 0.2364], ["Cu", "4i", 0.3164, 0, 0.3355], ["In", "2a", 0, 0, 0]], "relaxed_in": "r²SCAN", "before_relaxation": {"source": "a calculated one from the Alexandria database", "space_group": "C2/m", "cell": {"a": 18.281, "b": 5.124, "c": 8.025, "beta": 114.58}, "sites": [["La", "4i", 0.0908, 0, 0.4694], ["La", "4i", 0.1825, 0, 0.9849], ["La", "4i", 0.3143, 0, 0.7018], ["La", "4i", 0.4599, 0, 0.2375], ["Cu", "4i", 0.3163, 0, 0.3378], ["In", "2a", 0, 0, 0]]}}, "values": {"formation_energy_eV_per_atom": -0.183, "energy_above_hull_meV_per_atom": 22, "cohesive_energy_eV_per_atom": 3.97, "band_gap_eV": 0.0, "states_at_fermi_level_per_eV_per_atom": 0.8, "unenhanced_sommerfeld_coefficient_mJ_per_K2_per_mol_of_atoms": 1.89, "density_g_per_cm3": 6.6, "volume_Å3_per_atom": 30.97, "magnetic_order": "none", "dimensions_of_bonding": 3, "is_polar": false, "nearest_neighbours_Å": {"La–Cu": 2.83, "La–In": 3.39}, "neighbours": {"La1": "2 Cu at 3.11 Å, 1 In at 3.41 Å and 9 La at 3.46 to 3.83 Å", "La2": "3 Cu (1 at 2.83 and 2 at 3.66 Å), 1 In at 3.39 Å and 8 La at 3.51 to 4.03 Å", "La3": "3 Cu (1 at 2.90 and 2 at 3.44 Å), 10 La at 3.57 to 4.03 Å and 2 In at 4.14 Å", "La4": "1 Cu at 3.04 Å, 2 In at 3.44 Å and 9 La at 3.46 to 4.03 Å", "Cu": "9 La at 2.83 to 3.66 Å", "In": "12 La (8 at 3.39 to 3.44 and 4 at 4.14 Å) [distorted cuboctahedron]"}, "lowest_mixture_of_other_formulas": [{"formula": "La2Cu", "space_group": "Pnma", "share_of_atoms": 0.545, "formation_energy_eV_per_atom": -0.115, "structure_is_by_analogy": true}, {"formula": "La3In", "space_group": "P6_3/mmc", "share_of_atoms": 0.364, "formation_energy_eV_per_atom": -0.392, "structure_is_by_analogy": true}, {"formula": "La", "share_of_atoms": 0.091}], "energy_above_that_mixture_meV_per_atom": 22}, "notes_on_the_results": {"notes": ["DFT reaches this structure both by itself and after a learned potential has taken the relaxation's first steps. No distortion of lower symmetry was looked for, except any that an order of spins or orbitals brings, so the crystal may be unstable against one.", "The La₃In in the mixture lies 6 meV per atom below a measured form, which is in space group Pm-3m (COD 1538828).", "No lower state came from starting with parallel or opposed spins."]}, "run_times": {"relaxation_and_ground_state": ["The learned potential PET-MAD, first guess at the structure, which DFT may not use (11 atoms): 14 s on 4 vCPUs (AMD EPYC).", "r²SCAN single point, 3 runs (11 atoms): from 25 s (120 k-points, light settings) to 47 s (36 k-points, spin-polarised) on 4 vCPUs, summing to 1.7 min.", "r²SCAN single point, 10 runs (11 atoms): from 14 s to 30 s (both of those: 120 k-points, spin-polarised, light settings) on 16 vCPUs (AMD EPYC), summing to 3.4 min.", "r²SCAN relaxation, 3 runs (11 atoms): from 12 s (48 k-points, 5 steps) to 31 s (135 k-points, 9 steps) on 16 vCPUs (AMD EPYC), summing to 61 s.", "r²SCAN single point with band energies (11 atoms, 135 k-points, bands at 204 k-points): 28 s on 16 vCPUs (AMD EPYC).", "Together these used 86 vCPU-minutes."]}}